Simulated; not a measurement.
{"formula": "Na2DyMoO4(PO4)", "space_group": "Ibca", "property": "Bader charges", "method": {"name": "r²SCAN, with Bader's analysis of the density", "program": "our DFT code", "known_error": "In our tests on ten compounds of lanthanides with 4f in the core, our DFT code's charge on the lanthanide was 0.03 to 0.08 e higher than VASP's, and no other element's differed by more."}, "notes": ["Sites are numbered by element in the order of the structure's list, and are given only where an element's atoms differ by 0.05 e or more.", "A Bader charge is not an oxidation state: in a salt it's usually smaller, and in an alloy it also counts how the atoms share the space.", "Our own script averages the atoms' charges, and gives any maximum of the density on a bond between two like atoms of a non-metal or metalloid to those atoms.", "The remaining notes are on the crystal's structure and ground state.", "Dy is calculated as trivalent, with its 4f electrons held in the core, so their moment and levels are left out. Its PAW file is pslibrary's, regenerated with an added f projector that was set by agreement with VASP.", "The gap in r²SCAN is usually too narrow, but the 4f levels that are left out, above all Pr's and Tb's, can really lie inside a wide gap, and make the real one narrower still."], "values": {"mean_charges_e": {"Na": 0.91, "Dy": 2.29, "Mo": 2.71, "P": 3.88, "O": -1.34}, "charges_of_unlike_sites_e": {"O1": -1.08, "O2": -1.57, "O3": -1.12, "O4": -1.58}, "mean_basin_volumes_Å3": {"Na": 9.8, "Dy": 12.6, "Mo": 11.2, "P": 2.7, "O": 17.3}}, "structure": {"cell": {"a": 6.883, "b": 12.072, "c": 17.924}, "sites": [["Na", "16f", 0.009, 0.0522, 0.1539], ["Dy", "8d", 0.25, 0.3208, 0], ["Mo", "8e", 0, 0.25, 0.3214], ["P", "8d", 0.25, 0.0681, 0], ["O", "16f", 0.0371, 0.1299, 0.768], ["O", "16f", 0.0749, 0.1474, 0.0075], ["O", "16f", 0.2093, 0.228, 0.3781], ["O", "16f", 0.2386, 0.0077, 0.5686]], "relaxed_in": "r²SCAN", "starting_structure": "a calculated one from the Materials Project"}, "ground_state": {"method": "r²SCAN", "program": "our DFT code", "energy_above_hull_meV_per_atom": 22, "magnetic_order_without_4f_moments": "none"}, "run_times": {"this_property": ["Our DFT code, r²SCAN single point with Bader charges (52 atoms, 72 k-points): 59 s on 16 vCPUs (AMD EPYC)."]}}